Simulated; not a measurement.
{"formula": "Cu(NH3)2CO3", "space_group": "P2_1/c", "property": "effective masses", "method": {"name": "r²SCAN+rVV10 without spin–orbit coupling or phonons, as the bare bands' conductivity masses, averaged over each edge's carriers at 300 K", "program": "The DFT code and BoltzTraP2 26.3.1", "known_error": "We have no test on magnets or on bands as narrow as its electrons' and holes', whose masses depend strongly on the functional, and whose real carriers often hop as small polarons."}, "notes": ["A carrier's mass is the harmonic mean over directions.", "The distance to the next band is the least at one k-point, among the states within 0.1 eV of the edge.", "The moments are held in their order, which a real crystal may have lost at 300 K. Another order, even of nearly the same energy, can halve or double a heavy mass.", "Values are capped at 50 mₑ. A heavier mass is only rough, and the interpolation's noise can make it far too light.", "Coordinates of k are in the reciprocal axes of the conventional cell.", "The remaining notes are on the crystal's structure and ground state.", "r²SCAN binds monovalent Cu in oxides too weakly against divalent Cu and the metal, by about 0.1 eV for each Cu atom in our test against measurement. So it makes Cu₂O unstable against CuO and Cu, though the real one is stable.", "Without a U, the gap in r²SCAN+rVV10 of a compound with moments on an open d shell can be several times too narrow.", "r²SCAN+rVV10 can choose the wrong magnetic order, or give one to a crystal that really has none."], "caution": "Some of these results are doubtful; see the notes after them.", "structure": {"cell": {"a": 5.595, "b": 10.549, "c": 7.174, "beta": 96.79}, "sites": [["Cu", "4e", 0.1322, 0.0709, 0.187], ["C", "4e", 0.2692, 0.2541, 0.518], ["O", "4e", 0.0621, 0.2432, 0.0836], ["O", "4e", 0.351, 0.1562, 0.4477], ["O", "4e", 0.3853, 0.1388, 0.0345], ["N", "4e", 0.1843, 0.5388, 0.2209], ["N", "4e", 0.264, 0.6008, 0.7347], ["H", "4e", 0.1344, 0.6636, 0.763], ["H", "4e", 0.1802, 0.021, 0.6084], ["H", "4e", 0.2909, 0.0052, 0.8271], ["H", "4e", 0.2754, 0.618, 0.1892], ["H", "4e", 0.3478, 0.6332, 0.6248], ["H", "4e", 0.3902, 0.6014, 0.8503]], "relaxed_in": "r²SCAN+rVV10", "starting_structure": "a calculated one from the Materials Project"}, "values": {"electron_mass_mₑ": "over 50", "electron_masses_by_direction_mₑ": {"along b": 30, "at 19° from a": "over 50", "at 19° from the normal to the ab plane": "over 50"}, "electron_density_of_states_mass_mₑ": 27, "effective_density_of_conduction_states_at_300_K_per_cm3": 3.6e+21, "conduction_bottom_at": "Γ", "distance_to_the_next_conduction_band_of_its_spin_eV": 0.0, "hole_mass_mₑ": 20, "hole_masses_by_direction_mₑ": {"along b": 7.0, "at 11° from a": "over 50", "at 11° from the normal to the ab plane": "over 50"}, "hole_density_of_states_mass_mₑ": 18, "effective_density_of_valence_states_at_300_K_per_cm3": 2e+21, "valence_top_at": "zone-boundary point k = (0, 0, 0.5)", "distance_to_the_next_valence_band_of_its_spin_eV": 0.0}, "ground_state": {"method": "r²SCAN+rVV10", "program": "dft", "energy_above_hull_meV_per_atom": 44, "magnetic_order": "antiferromagnetic"}, "notes_on_the_results": {"notes": ["The conduction band comes within 0.02 eV of its bottom at a point near k = (0.04, 0, 0.3) too.", "Electrons, whose edge lies at Γ: 30.1 mₑ along b, 110 at 19° from a and 440 at 19° from the normal to the ab plane, with a harmonic mean of 67. Their band comes within 0.02 eV of that edge at a point near k = (0.04, 0, 0.3), where the gap counts as direct. Their density-of-states mass, with all bands and valleys, is 27.2 mₑ. At the edge's own wavevector, the next band of its spin lies 0.03 eV higher. Among the states within 0.1 eV of the edge, that vertical distance falls to zero.", "The valence band comes within 0.02 eV of its top at a point near k = (0.04, 0, 0.3) too.", "Holes, whose edge lies at the zone-boundary point k = (0, 0, 0.5): 7.01 mₑ along b, 170 at 11° from a and 360 at 11° from the normal to the ab plane, with a harmonic mean of 19.8. Their band comes within 0.02 eV of that edge at a point near k = (0.04, 0, 0.3), where the gap counts as direct. Their density-of-states mass, with all bands and valleys, is 18.4 mₑ. At the edge's own wavevector, the next band of its spin lies 0.13 eV lower. Among the states within 0.1 eV of the edge, that vertical distance falls to zero.", "HSE06 puts the valence top at Γ, so the holes' masses may differ from these.", "The gap of these bands, 1.70 eV, is well under HSE06's, 3.89, but HSE06 can overstate the gaps of such compounds, so either may be the nearer.", "A check of the slopes at some points suggests that the interpolation makes the holes about 10% too light."]}, "run_times": {"this_property": ["r²SCAN+rVV10 single point with band energies, 6 runs (52 atoms, 108 k-points, spin-polarised): from 74 s (bands at 1 k-point) to 5.1 min (bands at 320 k-points) on 16 vCPUs (AMD EPYC), summing to 17 min.", "BoltzTraP2, band interpolation and Boltzmann transport (52 atoms, 8 bands, 394 irreducible k-points): 4 s on 4 vCPUs (Intel Xeon).", "Together these used 4.6 vCPU-hours."]}}